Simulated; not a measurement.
{"material": "amorphous SiO₂/largely crystalline HfO₂ with an oxide layer of 75% Mo and 25% Ba", "family": "dipole layers between amorphous silica and largely crystalline hafnia", "design": {"dopant": "Mo", "codopant": "Ba", "share": 25}, "added_cations_1e14_per_cm2": {"Ba": 1.81, "Mo": 5.44}, "method": "Learned potentials made this structure. NEP89 quenched the two films, and PET-MAD relaxed them, and then, with every mass set to 25 u, melted the middle of the stack at 5000 K, held it at 3200 K for 4.5 ps, cooled it to 1400 K in 9 ps and then to 100 K, and relaxed it. r²SCAN at 500 eV (PAW, Γ point, dipole correction) then relaxed it for up to 12 steps, towards 0.12 eV/Å. Atoms tagged 0 stayed where the potentials put them, and those tagged 2 moved as one body. The undoped stacks' and crystalline oxides' values were calculated beforehand in the DFT code, with the same PAW files. A threshold shift is the vacuum step of a blank, which is the same stack with a layer of HfO₂, less this stack's.", "check_against_measurements": "This method missed its check: for six elements, differences between mean shifts were 0.32 V off, where 0.25 was allowed and predicting no change gives 0.44. That supports a large change's direction, and not its size. The other quantities are unchecked. No measured shift was compared for Ba. No measured shift was compared for Mo.", "limits": "There is no silicon channel, gate metal or fixed charge, and the layer was put at the interface by hand. The potentials have no explicit long-range electrostatics. PET-MAD's energies favour large dipoles more than r²SCAN's do, so it probably exaggerates differences between layers. The slab's free faces can set its gap. The melt's height is fixed by an assumed volume for each oxide, which the added thickness mostly repeats.", "note": "This is one small glass. Its step scatters from glass to glass by 0.6 to 1.2 V, depending on the layer, so only the mean of many is a prediction. A state's shares are as the DFT code divides it among the atoms, and another division would give other shares.", "zero_of_the_shifts": "The blank only adds HfO₂ to HfO₂, which should shift nothing, yet its vacuum step lies 0.26 ± 0.05 V from that of the stack with no layer, for an unknown cause. So the zero of these shifts is unsure by about that much, and those from the blank were mostly more negative than the measured ones.", "threshold_shift_of_all_cells_V": {"mean": -0.727, "standard_error": 0.089, "cells": 125, "mean_from_the_stack_with_no_layer": -0.458}, "r2SCAN": {"vacuum_step_hafnia_less_silica_eV": -1.253, "slab_gap_eV": 2.17, "highest_filled_state_shares": {"O": 0.94, "Si": 0.05, "Hf": 0.0, "Mo": 0.0, "Ba": 0.01}, "lowest_empty_state_shares": {"O": 0.39, "Si": 0.0, "Hf": 0.04, "Mo": 0.57, "Ba": 0.0}, "threshold_shift_V": -0.443, "largest_force_left_eV_per_angstrom": 0.183, "dopants": {"Ba": {"effective_coordination_number": 5.02, "oxygen_bond_angstrom": 2.652, "share_of_its_oxygens_on_Si": 0.7, "share_of_its_oxygens_on_Hf": 0.0}, "Mo": {"effective_coordination_number": 3.92, "oxygen_bond_angstrom": 1.784, "share_of_its_oxygens_on_Si": 0.12, "share_of_its_oxygens_on_Hf": 0.46}}, "Si_O_Si_bridges": 45, "oxygens_on_one_Si": 6, "O_O_bonds": 0}, "structure_from_the_learned_potentials": {"cell_angstrom": [10.5, 10.5, 31.0], "elements": "O O O O O Si Si O O O O O O O Si O O Si O O O Si Si Si Si O O Si O O O Si O Si O O O O O O O Si O O O Si O Si O O Si Si O O Si O Si O O Si Si O O O Si O Si O O Si O Si O O O O Hf Hf O Hf Hf O O O O O O O O Hf O O Hf Hf O Hf O Hf Hf O O O Hf O Hf Hf O Hf O Hf O O O O Hf O Hf Hf O Hf O Hf O Hf O O O O O O O O O O O O O O O Hf Hf Hf O O O O Mo O O Ba Mo O O O O O O O Mo O O O Mo O O O O Mo Ba O O Mo", "tags": "0001000011000001111000010111010011111001001001101011111011010011100111102112122122111112222121222111112112221121221212221112111222121122212121121111111111111111111111111111", "positions_angstrom": [[8.595, 2.858, 5.488], [7.49, 2.323, 7.799], [4.572, 2.184, 8.083], [4.988, 6.351, 14.932], [8.938, 7.068, 8.74], [7.246, 3.088, 6.39], [4.482, 1.883, 6.494], [7.182, 4.684, 6.672], [8.069, 3.322, 12.182], [5.139, 10.369, 9.499], [0.291, 10.341, 8.153], [3.583, 8.041, 6.037], [9.866, 8.601, 6.447], [5.073, 6.066, 6.601], [10.054, 2.414, 6.091], [10.203, 4.612, 11.782], [2.086, 5.544, 12.307], [4.516, 1.389, 9.525], [3.005, 0.85, 9.905], [5.875, 2.416, 5.81], [7.478, 7.368, 6.638], [3.532, 6.531, 6.641], [8.811, 2.454, 8.721], [5.757, 6.089, 13.567], [6.568, 6.095, 7.175], [8.779, 3.725, 9.685], [3.277, 8.732, 10.884], [4.661, 2.151, 12.41], [2.935, 6.519, 8.161], [3.39, 4.779, 10.212], [10.207, 0.818, 5.753], [3.209, 9.513, 6.624], [3.452, 3.25, 12.438], [10.153, 8.784, 11.913], [0.611, 9.715, 12.752], [4.262, 0.766, 13.17], [9.011, 1.151, 9.684], [2.65, 5.409, 5.827], [6.499, 6.269, 8.796], [5.138, 2.162, 10.838], [4.184, 0.282, 6.249], [2.167, 3.931, 6.368], [1.019, 5.797, 9.864], [8.343, 9.506, 8.266], [10.048, 2.59, 7.701], [7.645, 6.874, 9.79], [5.88, 2.68, 13.342], [9.527, 10.202, 9.163], [8.007, 5.796, 10.956], [0.786, 3.398, 5.665], [3.449, 4.752, 11.835], [5.242, 10.262, 14.086], [9.968, 9.301, 10.401], [6.42, 9.937, 12.922], [0.725, 5.813, 11.447], [2.064, 4.099, 8.002], [3.57, 9.749, 9.733], [4.471, 8.956, 14.581], [1.741, 9.798, 6.029], [8.734, 4.371, 11.141], [8.673, 8.107, 7.471], [3.147, 9.31, 8.227], [0.15, 7.233, 11.924], [6.475, 7.382, 12.995], [7.125, 8.618, 12.246], [3.262, 2.797, 5.963], [2.335, 5.307, 9.073], [7.164, 8.195, 10.646], [6.944, 5.032, 13.848], [7.231, 3.491, 13.585], [8.686, 8.885, 12.632], [0.245, 10.005, 6.563], [3.855, 2.776, 25.445], [7.75, 2.85, 21.622], [4.474, 2.728, 21.77], [1.413, 2.775, 25.505], [8.788, 1.192, 21.456], [2.562, 4.525, 25.08], [9.062, 8.024, 23.491], [0.944, 9.855, 20.291], [10.474, 6.274, 23.981], [9.103, 9.78, 25.441], [4.9, 4.555, 19.652], [2.02, 4.25, 20.333], [4.836, 8.009, 19.931], [5.018, 9.822, 21.786], [2.48, 6.25, 21.702], [9.102, 2.779, 25.443], [6.661, 2.777, 25.498], [2.561, 1.024, 25.079], [6.342, 1.027, 23.68], [7.642, 6.322, 21.503], [7.808, 4.526, 25.072], [3.7, 4.572, 21.361], [1.413, 9.773, 25.504], [10.476, 2.776, 23.975], [9.065, 1.033, 23.487], [0.589, 2.797, 19.782], [3.686, 0.911, 21.273], [7.651, 9.999, 21.212], [10.179, 6.34, 21.84], [10.064, 4.623, 19.876], [2.562, 8.023, 25.081], [6.8, 8.351, 15.799], [0.97, 6.199, 20.286], [5.224, 6.277, 23.971], [6.338, 4.527, 23.681], [7.809, 8.026, 25.073], [9.651, 2.737, 17.99], [4.688, 0.584, 17.252], [3.814, 1.027, 23.493], [10.093, 8.136, 19.857], [6.662, 6.277, 25.496], [3.855, 9.779, 25.45], [8.757, 8.106, 21.292], [3.813, 8.031, 23.494], [3.478, 8.02, 21.416], [7.811, 1.027, 25.07], [1.09, 1.026, 23.689], [10.477, 9.774, 23.974], [2.91, 1.032, 16.364], [8.708, 4.568, 21.356], [3.082, 6.947, 16.619], [5.224, 2.776, 23.972], [6.732, 10.358, 17.998], [1.998, 1.321, 20.253], [10.32, 2.776, 21.78], [1.088, 4.527, 23.694], [1.415, 6.274, 25.511], [3.858, 6.277, 25.447], [10.157, 9.767, 21.885], [6.663, 9.777, 25.499], [0.817, 6.546, 18.157], [9.564, 4.95, 16.354], [9.06, 4.533, 23.488], [3.811, 4.531, 23.491], [9.103, 6.276, 25.452], [4.538, 0.43, 19.416], [1.09, 8.021, 23.692], [6.072, 9.619, 19.973], [5.224, 9.778, 23.975], [6.177, 6.374, 20.008], [9.997, 0.965, 19.873], [6.34, 8.028, 23.682], [2.019, 8.024, 20.05], [0.683, 8.134, 15.849], [6.174, 3.422, 18.715], [7.268, 3.608, 17.16], [7.341, 8.02, 19.696], [2.593, 8.175, 13.234], [8.994, 3.385, 16.508], [6.725, 2.048, 19.522], [1.097, 9.622, 18.148], [7.373, 4.728, 19.528], [1.702, 3.078, 17.953], [8.977, 8.511, 17.451], [4.9, 2.633, 17.674], [5.58, 6.591, 17.761], [4.682, 7.448, 16.485], [8.6, 0.099, 15.64], [2.452, 9.808, 21.703], [4.705, 5.574, 12.427], [0.348, 8.132, 17.516], [8.18, 2.878, 14.738], [0.204, 2.391, 15.578], [5.003, 6.209, 21.753], [2.728, 3.742, 15.433], [7.707, 9.531, 16.66], [9.575, 1.061, 13.423], [4.485, 9.102, 17.275], [5.754, 0.494, 15.479], [1.9, 2.553, 16.294]]}, "structure_after_r2SCAN": {"cell_angstrom": [10.5, 10.5, 31.0], "elements": "O O O O O Si Si O O O O O O O Si O O Si O O O Si Si Si Si O O Si O O O Si O Si O O O O O O O Si O O O Si O Si O O Si Si O O Si O Si O O Si Si O O O Si O Si O O Si O Si O O O O Hf Hf O Hf Hf O O O O O O O O Hf O O Hf Hf O Hf O Hf Hf O O O Hf O Hf Hf O Hf O Hf O O O O Hf O Hf Hf O Hf O Hf O Hf O O O O O O O O O O O O O O O Hf Hf Hf O O O O Mo O O Ba Mo O O O O O O O Mo O O O Mo O O O O Mo Ba O O Mo", "tags": "0001000011000001111000010111010011111001001001101011111011010011100111102112122122111112222121222111112112221121221212221112111222121122212121121111111111111111111111111111", "positions_angstrom": [[8.595, 2.858, 5.488], [7.49, 2.323, 7.799], [4.572, 2.184, 8.083], [5.056, 6.594, 14.875], [8.938, 7.068, 8.74], [7.246, 3.088, 6.39], [4.482, 1.883, 6.494], [7.182, 4.684, 6.672], [8.003, 3.369, 12.047], [5.135, 10.379, 9.5], [0.291, 10.341, 8.153], [3.583, 8.041, 6.037], [9.866, 8.601, 6.447], [5.073, 6.066, 6.601], [10.054, 2.414, 6.091], [10.174, 4.642, 11.749], [2.046, 5.545, 12.308], [4.523, 1.398, 9.512], [3.015, 0.866, 9.916], [5.875, 2.416, 5.81], [7.478, 7.368, 6.638], [3.532, 6.531, 6.641], [8.811, 2.454, 8.721], [5.737, 6.173, 13.508], [6.568, 6.095, 7.175], [8.799, 3.778, 9.618], [3.272, 8.75, 10.891], [4.673, 2.241, 12.308], [2.935, 6.519, 8.161], [3.387, 4.807, 10.212], [10.207, 0.818, 5.753], [3.209, 9.513, 6.624], [3.377, 3.233, 12.354], [10.114, 8.82, 11.929], [0.579, 9.798, 12.7], [4.276, 0.832, 12.992], [9.028, 1.164, 9.691], [2.65, 5.409, 5.827], [6.499, 6.269, 8.796], [5.17, 2.25, 10.756], [4.184, 0.282, 6.249], [2.167, 3.931, 6.368], [1.013, 5.805, 9.854], [8.343, 9.506, 8.266], [10.048, 2.59, 7.701], [7.64, 6.908, 9.755], [5.843, 2.81, 13.28], [9.527, 10.202, 9.163], [8.006, 5.859, 10.939], [0.786, 3.398, 5.665], [3.406, 4.772, 11.833], [5.354, 10.382, 13.81], [9.933, 9.301, 10.401], [6.428, 10.01, 12.621], [0.709, 5.854, 11.434], [2.064, 4.099, 8.002], [3.569, 9.759, 9.734], [4.572, 9.129, 14.423], [1.741, 9.798, 6.029], [8.712, 4.43, 11.065], [8.673, 8.107, 7.471], [3.147, 9.31, 8.227], [0.197, 7.285, 11.915], [6.336, 7.437, 12.772], [7.125, 8.637, 12.106], [3.262, 2.797, 5.963], [2.335, 5.307, 9.073], [7.171, 8.266, 10.509], [6.946, 5.126, 13.76], [7.229, 3.58, 13.476], [8.654, 8.737, 12.611], [0.245, 10.005, 6.563], [4.069, 3.521, 24.963], [7.981, 3.572, 21.146], [4.697, 3.468, 21.306], [1.627, 3.52, 25.024], [9.036, 1.929, 20.98], [2.776, 5.27, 24.598], [9.277, 8.77, 23.009], [1.178, 10.607, 19.804], [10.688, 7.019, 23.499], [9.317, 10.525, 24.96], [5.077, 5.196, 19.142], [2.249, 4.995, 19.851], [5.1, 8.744, 19.502], [5.259, 10.584, 21.305], [2.713, 6.988, 21.23], [9.317, 3.524, 24.962], [6.875, 3.522, 25.017], [2.776, 1.77, 24.597], [6.556, 1.772, 23.199], [7.896, 7.056, 21.053], [8.023, 5.271, 24.591], [3.914, 5.302, 20.899], [1.627, 10.518, 25.022], [10.69, 3.522, 23.494], [9.279, 1.778, 23.006], [0.83, 3.528, 19.283], [3.923, 1.65, 20.808], [7.892, 10.747, 20.733], [10.419, 7.104, 21.349], [10.294, 5.341, 19.4], [2.776, 8.768, 24.6], [6.994, 8.704, 15.402], [1.207, 6.906, 19.813], [5.438, 7.022, 23.489], [6.552, 5.272, 23.2], [8.023, 8.771, 24.592], [9.916, 3.451, 17.49], [4.961, 1.198, 16.852], [4.029, 1.772, 23.012], [10.303, 8.942, 19.364], [6.876, 7.022, 25.015], [4.069, 10.524, 24.969], [9.002, 8.85, 20.823], [4.028, 8.776, 23.012], [3.698, 8.756, 20.93], [8.026, 1.772, 24.589], [1.304, 1.771, 23.208], [10.692, 10.519, 23.493], [3.261, 1.721, 15.861], [8.938, 5.286, 20.882], [3.241, 7.518, 16.512], [5.438, 3.522, 23.49], [6.988, 11.028, 17.495], [2.243, 2.071, 19.793], [10.547, 3.518, 21.3], [1.302, 5.272, 23.212], [1.629, 7.019, 25.03], [4.072, 7.022, 24.966], [10.394, 10.519, 21.405], [6.877, 10.522, 25.017], [0.892, 7.247, 17.726], [9.904, 5.498, 15.553], [9.274, 5.278, 23.007], [4.025, 5.276, 23.01], [9.317, 7.021, 24.971], [4.771, 1.154, 18.926], [1.304, 8.766, 23.211], [6.337, 10.347, 19.495], [5.438, 10.523, 23.494], [6.44, 7.102, 19.562], [10.241, 1.712, 19.386], [6.554, 8.773, 23.2], [2.246, 8.744, 19.56], [0.883, 8.79, 15.459], [6.367, 4.17, 18.24], [7.575, 4.582, 16.731], [7.586, 8.742, 19.25], [2.558, 8.204, 13.262], [9.169, 4.068, 16.042], [6.888, 2.813, 19.092], [1.289, 10.358, 17.676], [7.59, 5.419, 19.116], [2.001, 3.737, 17.498], [9.134, 9.215, 16.972], [5.365, 3.261, 17.001], [5.857, 7.202, 17.465], [4.832, 7.988, 16.223], [8.748, 0.4, 14.888], [2.689, 10.54, 21.204], [4.659, 5.54, 12.458], [0.484, 8.86, 17.116], [8.318, 3.061, 14.565], [0.571, 2.963, 15.119], [5.233, 6.899, 21.266], [2.98, 4.472, 14.976], [7.799, 10.08, 16.057], [10.233, 1.607, 13.058], [4.728, 9.687, 16.944], [6.025, 0.692, 15.08], [2.219, 3.23, 15.834]]}, "run_times": ["melt and quench of 2 cells with the learned potential PET-MAD, 64 runs (172 atoms): 2,215 to 5,011 s each on 4 vCPUs (AMD EPYC, Intel Xeon).", "r²SCAN relaxation, 128 runs (172 atoms): 112 to 2,247 s each on 16 vCPUs (AMD EPYC, Intel Xeon).", "HSE06 single point, 4 runs (172 atoms): 556 to 752 s each on 16 vCPUs (AMD EPYC, Intel Xeon)."]}